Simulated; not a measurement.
{"material": "amorphous As₄₂Se₃₅Te₂₃", "family": "infrared chalcogenide glasses", "design": {"base": "As", "second": "Se", "second_percent": 35, "third": "Te", "third_percent": 23, "fourth": null, "fourth_percent": 0}, "nominal_atomic_percent": {"As": 42.0, "Se": 35.0, "Te": 23.0}, "method": "One cell of this glass, which learned potentials quenched from the melt and DFT then relaxed. One cell's values scatter about the glass's. The melts were cooled under a load, which was chosen to bring six trial glasses near their measured densities. So fast a quench leaves more disorder than a real glass has, and the composition may really crystallise or unmix. VASP then calculated the cells in r²SCAN+rVV10 at one k-point, without spin. A cell counts as relaxed if no force is over 0.15 eV/Å. A learned potential proposes how the ions follow a strain or a field, and directions in which it slides are pinned. That can leave one cell's modulus a fifth too high. The moduli are Voigt's averages, an upper bound. Neighbours are counted within 0.4 Å of the sum of their covalent radii but not across four-membered rings, and their means are over the atoms. The mean bond length averages each kind of bond's median. The formation energy is from the elements' crystals and molecules, whose runs had their own cutoff and k-meshes, with no correction. The electrons' responses are plain r²SCAN's. The spectrum is of independent electrons on a finer mesh, with the empty bands raised by HSE06's shift. Tauc's line is fitted where α is 100,000 to 400,000 per cm. The index is at 1550 nm, from that spectrum alone. The index leaves out the defects' absorption, below the Tauc gap or under 0.25 eV in r²SCAN. A nearly gapless cell's index can be a fifth from the others'.", "check_against_measurements": {"summary": "Against measurements on chalcogenide films and glasses, this method's mean error, and its root-mean-square error in a change, were: density 3% low and 4% (32 cases, and 1 with no value); Young's modulus 14% low and 20% (32 cases); index 7% high and 11% (18 cases); dielectric constant κ 4% high and 24% (8 cases, and 2 with no value); Tauc gap 22% low and 29% (27 cases). Over amorphous materials of all sorts, they were 1% high and 2% for 50 bond lengths, and 1% high and 13% for 53 coordination numbers. Between like materials the Tauc gap did no better than predicting no change. There were too few cases to judge dielectric constant κ. No formation energy or thermal conductivity was compared.", "properties": {"density": {"bar": "met", "least_change_taken_as_resolved": "10%"}, "Young's modulus": {"bar": "missed, with an error in a change of 20%, against a bar of 13% and 44% for predicting no change", "least_change_taken_as_resolved": "22%"}, "refractive index": {"bar": "missed, with an error in a change of 11%, against a bar of 3.5% and 22% for predicting no change", "least_change_taken_as_resolved": "13%"}, "mean bond length": {"bar": "missed, with an error in a change of 2.7% among films, against a bar of 2% and 22% for predicting no change", "least_change_taken_as_resolved": "4%"}, "mean coordination number": {"bar": "missed, with an error in a change of 13% (15% among films), against a bar of 10% and 69% for predicting no change", "least_change_taken_as_resolved": "17%"}}, "failed": {"Tauc gap, between like materials": "an error in a change of 29%, against a bar of 9% and 24% for predicting no change"}}, "atoms_in_the_cell": {"As": 42, "Se": 35, "Te": 23}, "density_g_per_cm3": 4.833, "youngs_modulus_gpa": 16.617, "mean_coordination": 2.4, "mean_bond_length_angstrom": 2.514, "formation_energy_ev_per_atom": 0.024, "static_dielectric_constant": 14.505, "refractive_index": 3.377, "tauc_gap_ev": 1.037, "bulk_modulus_gpa": 13.643, "shear_modulus_gpa": 6.406, "electronic_dielectric_constant": 10.258, "hse06_gap_between_levels_at_gamma_ev": 0.961, "failures": [], "structure_from_the_learned_potential": {"cubic_cell_side_angstrom": 14.445, "positions_angstrom": {"As": [[11.229, 12.364, 11.335], [2.298, 4.022, 3.167], [5.94, 2.874, 11.658], [11.979, 7.77, 13.45], [1.984, 5.057, 14.079], [4.691, 9.14, 6.526], [10.888, 3.519, 5.066], [7.54, 5.751, 9.387], [10.299, 5.549, 1.524], [0.082, 12.281, 6.811], [10.86, 8.436, 3.523], [14.15, 1.332, 8.788], [5.089, 10.623, 12.657], [7.427, 11.987, 0.485], [4.608, 1.076, 4.486], [12.933, 11.486, 3.845], [11.59, 13.448, 7.597], [7.986, 10.797, 10.758], [6.525, 7.45, 6.463], [2.134, 10.629, 11.034], [10.532, 10.878, 3.783], [12.8, 11.399, 8.42], [2.296, 12.375, 12.823], [2.971, 7.1, 2.345], [8.011, 5.429, 3.701], [13.06, 6.179, 6.132], [6.325, 2.335, 9.282], [2.316, 2.997, 11.342], [7.738, 2.728, 5.89], [4.176, 1.268, 8.693], [8.331, 14.277, 11.712], [0.758, 5.91, 7.467], [4.442, 5.001, 0.091], [10.663, 11.519, 1.384], [1.274, 1.534, 0.174], [13.466, 6.475, 10.225], [8.298, 2.265, 12.097], [1.175, 8.991, 5.039], [0.076, 13.478, 12.271], [9.153, 10.81, 7.117], [10.212, 7.181, 11.739], [10.799, 13.973, 1.946]], "Se": [[8.153, 8.577, 5.095], [5.931, 4.431, 8.216], [14.002, 14.354, 0.05], [12.427, 13.855, 3.749], [14.029, 7.71, 12.21], [4.263, 3.369, 1.891], [1.399, 7.206, 0.482], [12.175, 5.541, 14.387], [13.583, 5.868, 3.793], [6.456, 0.651, 5.993], [3.414, 13.623, 5.343], [3.338, 8.968, 12.331], [9.034, 13.998, 3.611], [12.763, 3.829, 6.57], [2.799, 9.37, 3.233], [8.423, 9.308, 8.884], [9.893, 1.714, 6.311], [6.909, 9.134, 12.124], [8.359, 4.916, 0.26], [6.561, 13.394, 13.148], [11.937, 0.557, 9.407], [10.417, 14.107, 12.893], [13.038, 11.114, 1.44], [9.395, 12.889, 8.391], [11.554, 10.099, 6.831], [2.27, 5.404, 11.69], [7.906, 3.022, 3.494], [1.779, 10.822, 0.111], [9.897, 10.559, 12.219], [13.152, 11.513, 12.508], [5.391, 10.731, 0.695], [2.6, 3.107, 8.985], [1.913, 10.673, 6.655], [0.486, 7.84, 8.856], [4.956, 7.169, 0.973]], "Te": [[1.873, 12.483, 2.207], [14.168, 2.416, 11.177], [9.464, 5.585, 5.948], [8.239, 2.333, 0.272], [4.176, 14.407, 10.945], [6.775, 13.639, 2.462], [1.169, 0.066, 4.44], [6.455, 5.443, 11.733], [6.029, 11.461, 6.445], [10.814, 4.626, 11.707], [3.34, 0.048, 1.163], [11.376, 7.922, 9.552], [2.958, 2.977, 5.505], [4.43, 8.645, 9.059], [2.535, 6.846, 5.851], [6.894, 10.577, 3.98], [0.188, 2.562, 2.292], [9.615, 4.104, 9.244], [1.161, 13.496, 8.926], [5.587, 5.805, 4.647], [13.297, 8.229, 2.596], [4.288, 11.457, 9.646], [9.437, 8.039, 1.321]]}}, "structure_relaxed_by_dft": {"cubic_cell_side_angstrom": 14.485, "positions_angstrom": {"As": [[11.298, 12.39, 11.614], [2.638, 4.219, 2.821], [5.944, 2.886, 11.622], [11.853, 7.78, 13.396], [1.929, 5.221, 13.904], [4.533, 9.154, 6.382], [10.994, 3.353, 4.981], [7.779, 5.571, 9.187], [10.102, 5.559, 1.514], [0.051, 12.453, 6.91], [10.915, 8.322, 3.679], [14.197, 1.391, 8.939], [5.139, 10.613, 12.653], [7.445, 12.085, 0.431], [5.094, 0.863, 4.429], [13.003, 11.389, 4.11], [11.673, 13.545, 7.847], [8.072, 10.859, 10.891], [6.292, 7.376, 6.598], [2.128, 10.759, 11.046], [10.606, 10.772, 3.965], [12.951, 11.483, 8.573], [2.312, 12.54, 12.825], [2.63, 7.279, 2.286], [7.957, 5.234, 3.783], [13.101, 6.025, 6.04], [6.307, 2.204, 9.246], [2.417, 3.211, 11.249], [7.964, 2.482, 6.044], [4.112, 1.274, 8.589], [8.363, 14.367, 11.83], [0.731, 5.874, 7.441], [4.425, 5.347, 14.342], [10.802, 11.525, 1.582], [1.534, 1.622, 0.073], [13.308, 6.397, 10.119], [8.324, 2.343, 12.121], [0.88, 9.132, 5.127], [0.028, 13.584, 12.4], [9.237, 10.974, 7.238], [10.084, 7.06, 11.718], [10.814, 13.923, 2.366]], "Se": [[8.169, 8.369, 5.435], [6.081, 4.273, 8.065], [14.272, 0.016, 0.178], [12.496, 13.759, 4.081], [13.869, 7.653, 12.148], [4.434, 3.463, 1.41], [1.218, 7.322, 0.304], [12.01, 5.558, 14.441], [13.543, 5.684, 3.694], [6.58, 0.417, 6.221], [3.458, 13.728, 5.239], [3.347, 9.036, 12.286], [8.892, 13.551, 3.822], [12.864, 3.676, 6.465], [2.33, 9.591, 3.205], [8.287, 9.482, 8.912], [10.147, 1.438, 6.156], [6.947, 9.104, 12.087], [8.145, 5.075, 0.193], [6.507, 13.482, 13.183], [12.013, 0.594, 9.683], [10.344, 14.081, 13.152], [13.169, 11.115, 1.691], [9.49, 12.942, 8.662], [11.594, 10.256, 6.974], [2.198, 5.616, 11.499], [7.728, 2.82, 3.633], [1.847, 11.038, 0.138], [9.988, 10.489, 12.335], [13.178, 11.619, 12.899], [5.486, 10.729, 0.64], [2.585, 3.185, 8.877], [1.846, 10.839, 6.637], [0.27, 7.829, 8.734], [4.768, 7.336, 1.086]], "Te": [[2.376, 12.576, 2.22], [14.367, 2.349, 11.359], [9.415, 5.292, 6.019], [8.025, 2.525, 0.25], [4.135, 0.015, 10.865], [6.952, 14.004, 2.255], [1.533, 1.019, 5.365], [6.493, 5.436, 11.481], [5.986, 11.371, 5.892], [10.943, 4.553, 11.741], [3.603, 0.205, 1.072], [11.224, 7.844, 9.522], [3.336, 3.117, 5.297], [4.291, 8.753, 8.958], [2.343, 6.954, 5.734], [6.925, 9.903, 3.76], [0.507, 2.901, 2.123], [9.807, 3.865, 9.245], [1.196, 13.581, 9.046], [5.5, 5.828, 4.589], [13.308, 8.098, 2.65], [4.244, 11.573, 9.597], [9.402, 8.098, 1.525]]}}, "run_times": ["melt and quench on a learned NEP in LAMMPS, and an anneal on PET-MAD-S 1.6, 6 runs (100 atoms): 1,025 to 1,123 s each on 4 vCPUs (AMD EPYC).", "r²SCAN+rVV10 relaxation in VASP, 6 runs (100 atoms): 778 to 1,362 s each on 16 vCPUs (AMD EPYC, Intel Xeon).", "r²SCAN response to a field in VASP, 4 runs (100 atoms): 1,414 to 2,799 s each on 16 vCPUs (AMD EPYC, Intel Xeon).", "r²SCAN+rVV10 force constants in VASP, 4 runs (100 atoms): 413 to 706 s each on 16 vCPUs (AMD EPYC, Intel Xeon).", "r²SCAN+rVV10 elastic constants in VASP, 6 runs (100 atoms): 621 to 1,437 s each on 16 vCPUs (AMD EPYC, Intel Xeon).", "HSE06 levels in VASP, 4 runs (100 atoms): 167 to 262 s each on 16 vCPUs (AMD EPYC, Intel Xeon).", "r²SCAN optical spectrum in VASP, 4 runs (100 atoms): 364 to 536 s each on 16 vCPUs (Intel Xeon)."]}